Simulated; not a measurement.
{"formula": "Mn2Pt5Ga", "space_group": "Pbam", "property": "electric field gradients and quadrupole couplings", "method": {"name": "r²SCAN", "program": "dft", "known_error": "These runs use the DFT code's usual PAW data, as the ground state did."}, "notes": ["The gradients are for atoms at rest. Vzz is the tensor's principal value of largest size. A coupling is the size of eQVzz/h, for the isotope's tabulated quadrupole moment Q (Stone, IAEA, INDC(NDS)-0833, 2021). A site's number counts its element's sites in the structure's order.", "Spin–orbit coupling is left out, which can move the gradients at and beside Pt. In our tests it moved some heavy elements' by next to nothing, and Bi's in Bi₂Se₃ by over half.", "The gradients are those of the magnetic state, whose order, uneven filling of the orbitals or slight distortion can give a site a gradient or an asymmetry that the structure's symmetry forbids. Where it makes a site's atoms differ, the largest is given. An NQR line leaves out the hyperfine field of that order, which would split it.", "The remaining notes are on the crystal's structure and ground state.", "r²SCAN can give a metal moments that are too large, or that the real one lacks, and can choose the wrong order."], "caution": "Some of these results are doubtful; see the notes after them.", "values": {"sites": {"Mn": {"Vzz_1e21_V_per_m2": 1.25, "asymmetry": 0.71, "isotope": "55Mn", "quadrupole_coupling_size_MHz": 10.0, "highest_NQR_line_MHz": 2.78}, "Pt1": {"Vzz_1e21_V_per_m2": 13.1, "asymmetry": 0.27, "Vzz_axis": "at 51° to its shortest bond (to Mn)"}, "Pt2": {"Vzz_1e21_V_per_m2": 9.18, "asymmetry": 0.13, "Vzz_axis": "at 51° to its shortest bond (to Ga)"}, "Pt3": {"Vzz_1e21_V_per_m2": -5.77, "asymmetry": 0.52, "Vzz_axis": "towards a neighbouring Pt"}, "Ga": {"Vzz_1e21_V_per_m2": 4.73, "asymmetry": 0.05, "isotope": "69Ga", "quadrupole_coupling_size_MHz": 19.6, "highest_NQR_line_MHz": 9.79}}}, "structure": {"cell": {"a": 5.485, "b": 10.822, "c": 4.004}, "sites": [["Mn", "4g", 0.2001, 0.1368, 0], ["Pt", "2b", 0, 0, 0.5], ["Pt", "4g", 0.2072, 0.3895, 0], ["Pt", "4h", 0.0482, 0.7424, 0.5], ["Ga", "2d", 0, 0.5, 0.5]], "relaxed_in": "r²SCAN", "starting_structure": "a calculated one from the Alexandria database"}, "ground_state": {"method": "r²SCAN", "program": "dft", "energy_above_hull_meV_per_atom": 0, "magnetic_order": "antiferromagnetic"}, "notes_on_the_results": {"notes": ["At Pt3, a coarser mesh of k-points changes the gradient by 6%.", "By Löwdin's projections in the DFT code, Pt1's d orbitals hold 9.10 electrons, and dxy + dx²−y² − (dxz + dyz)/2 − dz² is −0.05, with z along the axis of Vzz; Pt2's d orbitals hold 9.09 electrons, and dxy + dx²−y² − (dxz + dyz)/2 − dz² is −0.03, with z along the axis of Vzz; Pt3's d orbitals hold 9.09 electrons, and dxy + dx²−y² − (dxz + dyz)/2 − dz² is +0.04, with z along the axis of Vzz. These counts move charge from anions to cations, so they compare only between sites with like neighbours, and to about 0.03 electron. A positive imbalance makes Vzz more positive, but uneven p orbitals, which aren't counted, often outweigh it.", "The gradient at Pt1, Pt2 and Pt3 is what is left of large parts that cancel.", "At Mn and Ga, a coarser mesh of k-points may change the gradient by up to a quarter, or by 0.04 × 10²¹ V/m² where it is small.", "We haven't compared a gradient at Pt1, Pt2 and Pt3 with measurement, so the known error doesn't cover it."]}, "run_times": {"this_property": ["r²SCAN single point with electric field gradients (32 atoms, 210 k-points, spin-polarised): 2.0 min on 16 vCPUs (Intel Xeon).", "r²SCAN single point with electric field gradients on a coarser k-mesh as a check (32 atoms, 108 k-points, spin-polarised): 3.4 min on 16 vCPUs (Intel Xeon).", "r²SCAN single point (32 atoms, 180 k-points, spin-polarised): 1.7 min on 16 vCPUs (AMD EPYC).", "Together these used 1.9 vCPU-hours."]}}